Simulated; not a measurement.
{"formula": "SrRhGe3", "space_group": "I4mm", "property": "lattice thermal conductivity", "of": {"temperature_K": 300}, "method": {"name": "the phonons' Boltzmann equation with three-phonon, four-phonon and isotope scattering but none by electrons, and wave-like tunnelling between branches, on forces from r²SCAN", "program": "The DFT code, phono3py 4.13 and FourPhonon 1.3, with our own scripts for the force constants", "known_error": "In our test on six metals, against the lattice's part in published calculations that have the electrons' scattering, three came within 15% and three were about 2 to 4 times too high, and four carbides and nitrides that we checked for their high values were 4 to 9 times too high."}, "notes": ["The crystal is taken as perfectly ordered, and any mixing of its elements on one kind of site, as in a solid solution, would usually lower the conductivity, and greatly if their masses differ widely.", "The conductivity is a mean over directions, for the perfect lattice as it is at 0 K, whether or not that survives to this temperature.", "The force constants were fitted to the forces in 138 randomly displaced supercells, without the long-range forces of Born charges, which need a gap.", "In r²SCAN the crystal has no gap, or one of under 0.1 eV. Heat that electrons carry, which is most of a good metal's, is left out, and so is their scattering of phonons. In our test, InAs, InSb and black phosphorus, whose calculated gaps are under 0.1 eV, came within 13% of their measured conductivities. Cu, TiC and θ-TaN came within 15% of the lattice's part in published calculations that have that scattering, but W was 4 times as high. Al was about 2 to 3.5 times as high as published even without it.", "The strongest bonds set the cubic forces' share, which says little of a loosely held atom.", "The carriers' medians are weighted by the heat that each mode carries, and that of the free path needn't be the product of the other two. These medians follow whichever modes still carry the heat, so more scattering can raise them.", "Branches are counted from the lowest at each wavevector.", "The phonons' mesh has 2,366 wavevectors, and a listed mode's share of the heat is that of all its equivalent wavevectors together. The modes nearest Γ also stand for the longer waves that the mesh misses, so their shares, and those of the lowest frequencies, depend on the mesh.", "Tunnelling between branches is in the conductivity, and is left out of the shares of the heat and of the medians. Tunnelling isn't calculated again for any figure in grains, with one isotope or without four-phonon scattering.", "The grains' walls are taken to scatter every phonon.", "The heat capacity and the diffusivity too are the vibrations' alone.", "The supercells' electrons are smeared by 0.2 eV, which weakens any anomaly that comes from the Fermi surface.", "Wavevectors q are in the reciprocal axes of the conventional cell."], "structure": {"cell": {"a": 4.454, "c": 10.133}, "sites": [["Sr", "2a", 0, 0, 0], ["Rh", "2a", 0, 0, 0.3509], ["Ge", "2a", 0, 0, 0.5904], ["Ge", "4b", 0, 0.5, 0.2467]], "relaxed_in": "r²SCAN", "starting_structure": "a calculated one from the Open Quantum Materials Database"}, "values": {"conductivity_W_per_m_K": 3.5, "conductivity_by_axis_W_per_m_K": {"a": 3.6, "b": 3.6, "c": 3.4}, "isotopically_pure_conductivity_W_per_m_K": 3.6, "conductivity_in_100_nm_grains_W_per_m_K": 2.8, "lattice_thermal_diffusivity_mm2_per_s": 1.8, "isochoric_heat_capacity_MJ_per_m3_K": 1.97, "heat_carriers": {"median_free_path_nm": 14, "median_speed_km_per_s": 2.1, "median_lifetime_ps": 6.5, "percent_of_heat_capacity_that_carries_half_the_heat": 2.5}, "frequency_below_which_heat_is_carried_cm-1": {"50%": 65, "90%": 134}, "percent_of_heat_by_frequency_cm-1": {"0 to 20": 7, "20 to 40": 19, "40 to 60": 20, "60 to 80": 19, "80 to 100": 12, "100 to 120": 8, "120 to 140": 6, "140 to 160": 4, "160 to 180": 1, "over 180": 4}, "percent_of_heat_by_branch": {"1": 20, "2": 25, "3": 30, "4": 3, "5": 3, "6": 2, "7 to 15": 16}, "modes_that_carry_the_most_heat": [{"branch": 3, "at": "q = (1/13, 0, 0)", "equivalent_wavevectors": 4, "frequency_cm-1": 25, "speed_km_per_s": 4.3, "lifetime_ps": 37, "percent_of_heat": 2.7}, {"branch": 3, "at": "q = (0, 0, 1/7)", "equivalent_wavevectors": 2, "frequency_cm-1": 22, "speed_km_per_s": 4.6, "lifetime_ps": 75, "percent_of_heat": 2.4}, {"branch": 3, "at": "q = (1/13, 0, 1/7)", "equivalent_wavevectors": 8, "frequency_cm-1": 34, "speed_km_per_s": 4.4, "lifetime_ps": 16, "percent_of_heat": 2.0}, {"branch": 3, "at": "q = (1/13, 1/13, 0)", "equivalent_wavevectors": 4, "frequency_cm-1": 36, "speed_km_per_s": 4.3, "lifetime_ps": 30, "percent_of_heat": 1.8}, {"branch": 1, "at": "q = (1/13, 0, 1/7)", "equivalent_wavevectors": 8, "frequency_cm-1": 17, "speed_km_per_s": 2.3, "lifetime_ps": 50, "percent_of_heat": 1.7}, {"branch": 1, "at": "q = (1/13, 0, 0)", "equivalent_wavevectors": 4, "frequency_cm-1": 14, "speed_km_per_s": 2.5, "lifetime_ps": 65, "percent_of_heat": 1.6}, {"branch": 3, "at": "q = (1/13, 1/13, 1/7)", "equivalent_wavevectors": 8, "frequency_cm-1": 42, "speed_km_per_s": 4.4, "lifetime_ps": 14, "percent_of_heat": 1.5}, {"branch": 3, "at": "q = (2/13, 1/13, 1/7)", "equivalent_wavevectors": 16, "frequency_cm-1": 59, "speed_km_per_s": 4.0, "lifetime_ps": 9.0, "percent_of_heat": 1.4}], "heat_capacity_weighted_anharmonic_linewidth_percent_of_frequency": 1.5, "cubic_forces_at_classical_thermal_displacements_percent_of_harmonic": 20, "four_phonon_percent_of_heat_carrying_phonons_scattering": 8, "tunnelling_percent_of_conductivity": 3}, "ground_state": {"method": "r²SCAN", "program": "dft", "energy_above_hull_meV_per_atom": 0, "magnetic_order": "none"}, "notes_on_the_results": {"notes": ["The conductivity would be 9% higher without four-phonon scattering, and unchanged in the relaxation-time approximation.", "Our own correction for the longest sound waves, which phono3py's mesh samples poorly, gives 7% of the conductivity.", "A separate calculation of its harmonic spectrum, by frozen waves, found no imaginary mode at its own wavevectors."]}, "run_times": {"this_property": ["Drawing of randomly displaced supercells: 1 s on 4 vCPUs (AMD EPYC).", "r²SCAN single point, 112 runs: from 13 s (30 atoms, 24 k-points) to 56 s (30 atoms, 4×4×4 k-mesh) on 16 vCPUs, summing to 49 min.", "r²SCAN single point, 30 runs (20 atoms, 36 k-points): 37 to 65 s each on 4 vCPUs, summing to 26 min.", "phono3py and FourPhonon, phonon Boltzmann transport with three-phonon scattering and randomly sampled four-phonon processes, after a fit of force constants to given forces (5 atoms, 2,366 three-phonon q-points): 3.5 min on 16 vCPUs (AMD EPYC).", "Together these used 16 vCPU-hours."]}}